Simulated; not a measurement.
{"material": "amorphous SiO₂/largely crystalline HfO₂ with an oxide layer of 50% Be and 50% Ga", "family": "dipole layers between amorphous silica and largely crystalline hafnia", "design": {"dopant": "Be", "codopant": "Ga", "share": 50}, "added_cations_1e14_per_cm2": {"Be": 3.63, "Ga": 3.63}, "method": "Learned potentials made this structure. NEP89 quenched the two films, and PET-MAD relaxed them, and then, with every mass set to 25 u, melted the middle of the stack at 5000 K, held it at 3200 K for 4.5 ps, cooled it to 1400 K in 9 ps and then to 100 K, and relaxed it. r²SCAN at 500 eV (PAW, Γ point, dipole correction) then relaxed it for up to 12 steps, towards 0.12 eV/Å. Atoms tagged 0 stayed where the potentials put them, and those tagged 2 moved as one body. The undoped stacks' and crystalline oxides' values were calculated beforehand in the DFT code, with the same PAW files. A threshold shift is the vacuum step of a blank, which is the same stack with a layer of HfO₂, less this stack's.", "check_against_measurements": "This method missed its check: for six elements, differences between mean shifts were 0.32 V off, where 0.25 was allowed and predicting no change gives 0.44. That supports a large change's direction, and not its size. The other quantities are unchecked. No measured shift was compared for Be. No measured shift was compared for Ga.", "limits": "There is no silicon channel, gate metal or fixed charge, and the layer was put at the interface by hand. The potentials have no explicit long-range electrostatics. PET-MAD's energies favour large dipoles more than r²SCAN's do, so it probably exaggerates differences between layers. The slab's free faces can set its gap. The melt's height is fixed by an assumed volume for each oxide, which the added thickness mostly repeats.", "note": "This is one small glass. Its step scatters from glass to glass by 0.6 to 1.2 V, depending on the layer, so only the mean of many is a prediction. A state's shares are as the DFT code divides it among the atoms, and another division would give other shares.", "zero_of_the_shifts": "The blank only adds HfO₂ to HfO₂, which should shift nothing, yet its vacuum step lies 0.26 ± 0.05 V from that of the stack with no layer, for an unknown cause. So the zero of these shifts is unsure by about that much, and those from the blank were mostly more negative than the measured ones.", "threshold_shift_of_all_cells_V": {"mean": 0.03, "standard_error": 0.076, "cells": 126, "mean_from_the_stack_with_no_layer": 0.293}, "r2SCAN": {"vacuum_step_hafnia_less_silica_eV": -1.039, "slab_gap_eV": 4.35, "highest_filled_state_shares": {"Si": 0.0, "O": 0.94, "Hf": 0.05, "Ga": 0.01, "Be": 0.0}, "lowest_empty_state_shares": {"Si": 0.0, "O": 0.5, "Hf": 0.41, "Ga": 0.07, "Be": 0.01}, "threshold_shift_V": 0.187, "largest_force_left_eV_per_angstrom": 0.119, "dopants": {"Be": {"effective_coordination_number": 3.17, "oxygen_bond_angstrom": 1.576, "share_of_its_oxygens_on_Si": 0.22, "share_of_its_oxygens_on_Hf": 0.78}, "Ga": {"effective_coordination_number": 4.81, "oxygen_bond_angstrom": 1.935, "share_of_its_oxygens_on_Si": 0.06, "share_of_its_oxygens_on_Hf": 0.94}}, "Si_O_Si_bridges": 47, "oxygens_on_one_Si": 2, "O_O_bonds": 0}, "structure_from_the_learned_potentials": {"cell_angstrom": [10.5, 10.5, 28.0], "elements": "Si O Si O O O O O O Si O O O O Si Si O Si O Si O O O O Si O Si Si O O Si O O Si Si Si O O O Si O Si O O O Si Si Si Si O O O O O O O O O O O Si Si O O Si O O Si O O O O O O O Hf Hf O O Hf O O O Hf O O Hf O Hf O O Hf O Hf O O Hf Hf O O Hf O O Hf O O O O Hf Hf Hf O O O O O Hf O Hf O O O O O O O O Hf Hf O O O Hf Hf Hf O O O O O O Hf Hf O Ga Be Be O O Ga Be Ga O O Ga O O O Be O O O", "tags": "000101000011010100011110011110011111011001010010000110010001110111100011112121111121212121212111112212112121222211122122222112111221221212221222111111111111111111", "positions_angstrom": [[9.522, 5.212, 6.38], [1.116, 10.161, 7.59], [8.882, 2.516, 6.373], [1.515, 10.006, 11.708], [2.77, 6.05, 5.547], [0.587, 1.845, 14.065], [8.828, 3.955, 5.596], [6.67, 3.954, 8.946], [2.35, 8.626, 5.665], [1.227, 9.735, 6.0], [0.278, 7.706, 12.417], [9.069, 5.584, 12.447], [7.623, 1.512, 6.106], [4.594, 7.974, 10.247], [9.323, 7.994, 6.319], [3.406, 4.4, 9.103], [2.025, 3.406, 5.285], [4.542, 7.228, 8.83], [2.175, 1.933, 7.336], [2.712, 0.502, 11.2], [8.547, 1.191, 10.492], [0.733, 1.904, 9.453], [2.129, 2.034, 11.637], [5.944, 7.46, 8.012], [6.15, 8.318, 6.632], [4.102, 0.354, 11.924], [9.312, 7.133, 11.96], [10.236, 8.054, 9.385], [2.776, 0.402, 9.565], [8.635, 5.38, 7.747], [1.447, 2.0, 5.878], [7.255, 9.396, 10.398], [6.213, 2.184, 10.896], [7.042, 9.224, 12.017], [9.17, 4.125, 11.736], [1.22, 2.962, 10.603], [1.71, 0.561, 5.157], [4.253, 3.072, 9.448], [5.637, 8.572, 12.465], [3.375, 7.465, 6.116], [9.518, 6.581, 5.537], [7.523, 1.642, 11.684], [7.717, 8.217, 6.212], [4.308, 5.696, 9.369], [3.365, 7.484, 7.741], [2.111, 4.739, 6.261], [1.5, 8.375, 11.567], [8.258, 4.146, 8.722], [6.875, 0.624, 7.272], [3.033, 4.495, 7.556], [9.944, 7.774, 7.826], [7.24, 0.282, 12.558], [8.257, 2.93, 12.429], [5.924, 9.937, 6.724], [8.842, 2.826, 7.971], [9.844, 9.582, 9.755], [4.935, 7.755, 5.66], [0.576, 4.932, 6.759], [10.242, 9.147, 5.631], [1.253, 7.928, 9.992], [8.411, 10.294, 9.686], [5.801, 2.662, 9.401], [5.98, 1.523, 8.264], [9.302, 7.101, 10.323], [4.476, 7.578, 11.852], [8.853, 4.315, 10.18], [8.202, 8.178, 12.52], [1.67, 0.915, 8.488], [10.326, 1.927, 6.001], [8.086, 10.448, 8.117], [2.047, 4.209, 9.988], [2.925, 7.964, 12.155], [4.899, 4.511, 15.272], [0.192, 3.567, 11.692], [1.427, 4.632, 22.838], [9.521, 2.424, 15.223], [8.432, 6.077, 21.308], [1.727, 3.637, 18.906], [8.427, 6.142, 19.219], [10.008, 7.678, 18.47], [8.651, 7.251, 17.073], [0.812, 7.117, 16.83], [6.676, 2.241, 20.832], [1.54, 5.294, 17.545], [1.421, 2.188, 22.775], [1.35, 9.967, 15.52], [3.176, 3.484, 22.414], [9.026, 4.31, 15.32], [6.677, 3.491, 22.418], [10.171, 4.537, 17.802], [4.93, 9.882, 22.835], [10.43, 2.672, 18.775], [10.174, 7.484, 20.817], [3.471, 7.753, 18.854], [3.002, 1.352, 17.054], [2.597, 9.267, 17.88], [3.793, 2.66, 15.397], [4.687, 10.392, 17.272], [6.68, 10.211, 21.021], [8.433, 9.889, 22.832], [6.494, 2.112, 18.512], [3.18, 4.955, 21.023], [6.474, 6.067, 17.078], [6.854, 7.399, 18.659], [10.177, 10.21, 21.011], [4.981, 6.277, 19.196], [3.175, 2.234, 20.827], [4.727, 1.006, 19.151], [4.93, 0.825, 21.312], [10.18, 8.738, 22.401], [1.428, 0.822, 21.3], [10.169, 2.238, 20.821], [10.26, 9.641, 17.84], [1.35, 1.125, 19.12], [2.838, 3.701, 13.799], [8.428, 2.196, 22.784], [4.93, 6.073, 21.311], [4.147, 9.257, 15.769], [3.182, 8.736, 22.405], [6.69, 7.489, 20.826], [3.184, 7.482, 20.822], [3.182, 10.207, 21.014], [4.924, 4.634, 22.843], [10.413, 1.782, 16.949], [5.2, 8.732, 18.444], [1.43, 7.441, 22.77], [7.873, 1.5, 15.152], [2.42, 8.171, 15.82], [8.387, 5.206, 16.96], [8.44, 7.445, 22.783], [6.679, 4.962, 21.029], [1.488, 6.536, 19.19], [8.428, 0.829, 21.306], [1.429, 6.068, 21.304], [4.763, 5.059, 17.255], [4.923, 2.191, 22.788], [8.548, 1.372, 19.146], [4.935, 7.442, 22.781], [8.43, 4.639, 22.839], [10.179, 4.956, 21.018], [4.775, 3.481, 18.501], [6.685, 8.739, 22.411], [10.176, 3.485, 22.41], [1.431, 9.882, 22.825], [1.304, 0.205, 17.366], [4.273, 0.946, 13.309], [6.37, 1.648, 15.167], [2.879, 1.211, 14.094], [8.268, 8.789, 19.117], [3.186, 2.365, 18.84], [1.978, 2.444, 13.329], [3.753, 5.356, 13.905], [7.534, 3.577, 17.758], [4.646, 6.088, 12.452], [8.536, 10.306, 18.13], [5.275, 1.785, 14.087], [5.46, 1.831, 16.504], [2.856, 4.098, 16.636], [1.495, 0.627, 14.534], [2.755, 6.718, 14.605], [3.352, 6.593, 17.217], [6.824, 0.215, 17.596]]}, "structure_after_r2SCAN": {"cell_angstrom": [10.5, 10.5, 28.0], "elements": "Si O Si O O O O O O Si O O O O Si Si O Si O Si O O O O Si O Si Si O O Si O O Si Si Si O O O Si O Si O O O Si Si Si Si O O O O O O O O O O O Si Si O O Si O O Si O O O O O O O Hf Hf O O Hf O O O Hf O O Hf O Hf O O Hf O Hf O O Hf Hf O O Hf O O Hf O O O O Hf Hf Hf O O O O O Hf O Hf O O O O O O O O Hf Hf O O O Hf Hf Hf O O O O O O Hf Hf O Ga Be Be O O Ga Be Ga O O Ga O O O Be O O O", "tags": "000101000011010100011110011110011111011001010010000110010001110111100011112121111121212121212111112212112121222211122122222112111221221212221222111111111111111111", "positions_angstrom": [[9.522, 5.212, 6.38], [1.116, 10.161, 7.59], [8.882, 2.516, 6.373], [1.593, 10.017, 11.687], [2.77, 6.05, 5.547], [0.77, 1.849, 13.975], [8.828, 3.955, 5.596], [6.67, 3.954, 8.946], [2.35, 8.626, 5.665], [1.227, 9.735, 6.0], [0.334, 7.724, 12.392], [9.13, 5.592, 12.426], [7.623, 1.512, 6.106], [4.617, 8.021, 10.213], [9.323, 7.994, 6.319], [3.412, 4.404, 9.1], [2.025, 3.406, 5.285], [4.542, 7.228, 8.83], [2.175, 1.933, 7.336], [2.785, 0.508, 11.156], [8.564, 1.205, 10.466], [0.74, 1.896, 9.455], [2.213, 2.046, 11.588], [5.944, 7.46, 8.012], [6.15, 8.318, 6.632], [4.196, 0.359, 11.837], [9.368, 7.142, 11.948], [10.268, 8.069, 9.376], [2.806, 0.403, 9.525], [8.635, 5.38, 7.747], [1.447, 2.0, 5.878], [7.3, 9.383, 10.386], [6.236, 2.186, 10.889], [7.099, 9.221, 12.002], [9.204, 4.133, 11.717], [1.247, 2.957, 10.59], [1.71, 0.561, 5.157], [4.26, 3.078, 9.446], [5.684, 8.59, 12.441], [3.375, 7.465, 6.116], [9.518, 6.581, 5.537], [7.552, 1.651, 11.67], [7.717, 8.217, 6.212], [4.302, 5.707, 9.378], [3.365, 7.484, 7.741], [2.111, 4.739, 6.261], [1.556, 8.386, 11.538], [8.258, 4.146, 8.722], [6.875, 0.624, 7.272], [3.033, 4.495, 7.556], [9.944, 7.774, 7.826], [7.304, 0.275, 12.531], [8.288, 2.943, 12.402], [5.924, 9.937, 6.724], [8.842, 2.826, 7.971], [9.882, 9.601, 9.743], [4.935, 7.755, 5.66], [0.576, 4.932, 6.759], [10.242, 9.147, 5.631], [1.293, 7.947, 9.965], [8.44, 10.3, 9.677], [5.806, 2.662, 9.401], [5.98, 1.523, 8.264], [9.347, 7.113, 10.315], [4.535, 7.603, 11.808], [8.881, 4.325, 10.166], [8.252, 8.175, 12.514], [1.67, 0.915, 8.488], [10.326, 1.927, 6.001], [8.086, 10.448, 8.117], [2.047, 4.219, 9.973], [2.978, 7.96, 12.123], [5.113, 4.535, 15.139], [0.216, 3.548, 11.677], [1.664, 4.683, 22.695], [9.706, 2.426, 15.105], [8.67, 6.128, 21.165], [1.962, 3.691, 18.773], [8.656, 6.182, 19.073], [10.246, 7.72, 18.338], [8.897, 7.282, 16.937], [1.043, 7.158, 16.711], [6.912, 2.292, 20.689], [1.76, 5.327, 17.411], [1.658, 2.24, 22.632], [1.556, 9.978, 15.406], [3.413, 3.535, 22.272], [9.282, 4.323, 15.191], [6.914, 3.542, 22.276], [10.392, 4.575, 17.674], [5.167, 9.934, 22.692], [10.656, 2.715, 18.643], [10.411, 7.535, 20.674], [3.707, 7.787, 18.716], [3.216, 1.387, 16.913], [2.836, 9.305, 17.758], [3.995, 2.683, 15.29], [4.923, 10.412, 17.133], [6.917, 10.262, 20.878], [8.67, 9.94, 22.69], [6.722, 2.148, 18.361], [3.417, 5.006, 20.88], [6.706, 6.109, 16.926], [7.094, 7.447, 18.509], [10.414, 10.261, 20.868], [5.214, 6.315, 19.05], [3.412, 2.285, 20.684], [4.95, 1.05, 19.0], [5.168, 0.877, 21.17], [10.417, 8.789, 22.258], [1.665, 0.874, 21.157], [10.406, 2.289, 20.678], [10.496, 9.683, 17.724], [1.59, 1.18, 18.977], [2.996, 3.72, 13.706], [8.666, 2.247, 22.641], [5.168, 6.125, 21.168], [4.373, 9.284, 15.63], [3.419, 8.788, 22.262], [6.928, 7.54, 20.683], [3.421, 7.534, 20.679], [3.419, 10.258, 20.871], [5.161, 4.686, 22.7], [10.622, 1.818, 16.82], [5.437, 8.761, 18.292], [1.667, 7.492, 22.627], [8.059, 1.508, 15.029], [2.647, 8.197, 15.699], [8.615, 5.246, 16.811], [8.677, 7.496, 22.64], [6.916, 5.013, 20.886], [1.724, 6.583, 19.052], [8.665, 0.881, 21.163], [1.666, 6.12, 21.161], [5.001, 5.104, 17.122], [5.16, 2.243, 22.645], [8.783, 1.423, 18.998], [5.172, 7.493, 22.638], [8.666, 4.69, 22.696], [10.416, 5.007, 20.876], [5.0, 3.519, 18.359], [6.922, 8.79, 22.268], [10.413, 3.536, 22.268], [1.668, 9.934, 22.682], [1.539, 0.233, 17.247], [4.429, 0.969, 13.209], [6.561, 1.686, 15.026], [3.062, 1.238, 14.007], [8.498, 8.825, 18.978], [3.414, 2.406, 18.703], [2.148, 2.463, 13.259], [3.93, 5.353, 13.812], [7.734, 3.629, 17.602], [4.756, 6.1, 12.34], [8.768, 10.344, 17.996], [5.465, 1.816, 13.944], [5.676, 1.857, 16.367], [3.082, 4.136, 16.511], [1.683, 0.636, 14.432], [2.948, 6.722, 14.513], [3.592, 6.633, 17.078], [7.053, 0.251, 17.466]]}, "run_times": ["melt and quench of 2 cells with the learned potential PET-MAD, 64 runs (162 atoms): 2,162 to 5,181 s each on 4 vCPUs (AMD EPYC, Intel Xeon).", "r²SCAN relaxation, 127 runs (162 atoms): 99 to 544 s each on 16 vCPUs (AMD EPYC, Intel Xeon).", "HSE06 single point, 4 runs (162 atoms): 390 to 727 s each on 16 vCPUs (AMD EPYC, Intel Xeon)."]}